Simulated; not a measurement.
{"formula": "BaMg5Ge2", "space_group": "Immm", "property": "orbital make-up of the electronic states", "method": {"name": "r²SCAN, with Löwdin's projections of the states", "program": "our DFT code", "known_error": "In our tests on 61 crystals, our DFT code and VASP agreed within 0.05 eV on a centre and 1 point on a share nine times in ten, but another choice of orbitals often changes a share by 10 to 60% of itself, and typically moves a centre by 0.1 eV, or by 0.3 for an early metal's d and 0.7 for a metal's p."}, "notes": ["Our DFT code projects the states on free atoms' orbitals, made orthogonal by Löwdin's method, and our own script averages over energy, so counts and shares are approximate.", "A shell's centre is the mean energy of the middle 80% of its filled states, over all its element's atoms, and its marks are the means around their 10% and 90% points. Its count includes its share of the bonds, so a formally empty shell has one too.", "Energies are from the Fermi level, and states are counted down to −17 eV. A shell may have gaps between its marks, so its centre is a mean and needn't be a level. Weight in a distant band can pull a mark far out, and the centre too.", "Densities of states are of both spins, and are converged to about 5%, except beside narrow peaks and in dips. Those at the Fermi level are averaged over about 0.1 eV, so beside a steep edge they take in its tail.", "The empty d shell of Ba is projected on for the shares, and not for the counts.", "The d shell of Ba is wide enough to take in part of the neighbours' states, so its weight at the Fermi level can be too high.", "These states are calculated without spin–orbit coupling, which would split Ba 5p."], "caution": "Some of these results are doubtful; see the notes after them.", "structure": {"cell": {"a": 4.401, "b": 8.099, "c": 10.891}, "sites": [["Ba", "2a", 0, 0, 0], ["Mg", "2d", 0.5, 0, 0.5], ["Mg", "8l", 0, 0.1838, 0.3488], ["Ge", "4j", 0.5, 0, 0.2485]], "relaxed_in": "r²SCAN", "starting_structure": "a calculated one from the Alexandria database"}, "values": {"filled_shells": {"Ba 5p": {"electrons_per_atom": 6.0, "centre_eV": -14.15, "lower_mark_eV": -14.2, "upper_mark_eV": -14.0}, "Ge 4s": {"electrons_per_atom": 1.8, "centre_eV": -8.66, "lower_mark_eV": -9.5, "upper_mark_eV": -4.5}, "Ge 4p": {"electrons_per_atom": 4.5, "centre_eV": -2.58, "lower_mark_eV": -4.6, "upper_mark_eV": -1.0}}, "states_at_the_fermi_level_per_eV_per_atom": 0.23, "mean_states_per_eV_per_atom_in_ranges_from_the_fermi_level": {"−1.5 to 0 eV": 0.34, "−0.3 to 0 eV": 0.2, "0 to 0.3 eV": 0.16, "0 to 1.5 eV": 0.39}, "shares_at_the_fermi_level_percent": {"Ge 4p": 28, "Ba 5d": 24, "Ge 4s": 3, "the rest": 46}, "states_at_the_fermi_level_per_eV_per_atom_of_its_element": {"Ba 5d": 0.43, "Ge 4s": 0.026, "Ge 4p": 0.25}}, "ground_state": {"method": "r²SCAN", "program": "our DFT code", "energy_above_hull_meV_per_atom": 27, "magnetic_order": "none"}, "notes_on_the_results": {"notes": ["Within 1.5 eV of the Fermi level the density of states, per eV and atom and averaged over about 0.1 eV, is highest (0.54) at the upper end of that range. Within 1.5 eV of the Fermi level it is lowest (0.14) at +0.15 eV.", "The rest of the states lies in shells that aren't named, such as most elements' outer s, or in no orbital, as between the atoms. At the Fermi level it is so large that the named shells are a poor description. Most metals' empty p shells aren't projected on, so their neighbours' counts and shares take in part of that weight."]}, "run_times": {"this_property": ["Our DFT code, r²SCAN single point with density of states, 2 runs (8 atoms, 9×9×9 k-mesh, 17×17×17 k-mesh for the density of states): 38 to 44 s each on 16 vCPUs (AMD EPYC).", "Of these, the runs added for the analysis of the shells (methods run: r²SCAN) used 10 vCPU-minutes.", "Of these, the runs added for the analysis of the Fermi level (methods run: r²SCAN) used 12 vCPU-minutes.", "A calculation may also rest on runs that weren't added for it."]}}